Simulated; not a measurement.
{"formula": "VCuAu", "space_group": "P4/nmm", "property": "electric field gradients and quadrupole couplings", "method": {"name": "r²SCAN", "program": "dft", "known_error": "In our tests on 74 crystals, none a known magnet or with a U, 83 quadrupole couplings lay typically 10% from the measured ones, but small ones can be far off, and in four salts with nearly degenerate d orbitals Fe's Mössbauer splittings were mostly 1.6 to 3 times too large."}, "notes": ["Spin–orbit coupling is left out, which can move the gradients at and beside Au. In our tests it moved some heavy elements' by next to nothing, and Bi's in Bi₂Se₃ by over half.", "The gradients are those of the magnetic state, whose order, uneven filling of the orbitals or slight distortion can give a site a gradient or an asymmetry that the structure's symmetry forbids."], "caution": "Some of these results are doubtful; see the notes after them.", "structure": {"origin_choice": 2, "cell": {"a": 2.708, "c": 11.702}, "sites": [["V", "2c", 0.25, 0.25, 0.0857], ["Cu", "2c", 0.25, 0.25, 0.4317], ["Au", "2c", 0.25, 0.25, 0.7366]], "relaxed_in": "r²SCAN", "starting_structure": "a calculated one from the Alexandria database"}, "values": {"sites": null}, "ground_state": {"method": "r²SCAN", "program": "dft", "energy_above_hull_meV_per_atom": 80, "magnetic_order": "antiferromagnetic"}, "notes_on_the_results": {"notes": ["The gradients are for atoms at rest. Vzz is the tensor's principal value of largest size, in 10²¹ V/m², and η its asymmetry. C_Q is the size of eQVzz/h, for ¹⁹⁷Au, which has spin 3/2 and Q = +547 mb (Stone, IAEA, INDC(NDS)-0833, 2021). None is given as a value, since a gradient at Au didn't settle.", "The gradient at Au didn't settle, since its Vzz of about −1.45 changes by 0.71 on a coarser mesh of k-points.", "Vzz at other sites: V −0.78, Cu +0.21. Vzz at Cu is unsure, since it changes much with the k-points.", "At another element's site that isn't called unsure, a coarser mesh of k-points may change the gradient by up to a quarter, or by 0.04 × 10²¹ V/m² where it is small.", "The remaining notes are on the crystal's structure and ground state.", "Only some starts reach its moments, and DFT often gives such a metal moments that the real one lacks, so this one's may not be real.", "In its magnetic order, a distortion strains the crystal by up to 0.5%, which is averaged out in the structure that is given."]}, "run_times": {"this_property": ["r²SCAN single point with electric field gradients, 2 runs (12 atoms, spin-polarised, 800 eV cutoff): 1.7 min (486 k-points) and 2.0 min (1,056 k-points) on 16 vCPUs (Intel Xeon)."]}}